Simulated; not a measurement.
{"material": "amorphous SiO₂/largely crystalline HfO₂ with an oxide layer of 75% Gd and 25% Zr", "family": "dipole layers between amorphous silica and largely crystalline hafnia", "design": {"dopant": "Zr", "codopant": "Gd", "share": 75}, "added_cations_1e14_per_cm2": {"Gd": 5.44, "Zr": 1.81}, "method": "Learned potentials made this structure. NEP89 quenched the two films, and PET-MAD relaxed them, and then, with every mass set to 25 u, melted the middle of the stack at 5000 K, held it at 3200 K for 4.5 ps, cooled it to 1400 K in 9 ps and then to 100 K, and relaxed it. r²SCAN in VASP at 420 eV (PAW, Γ point, dipole correction) then relaxed it for up to 12 steps, towards 0.12 eV/Å. Atoms tagged 0 stayed where the potentials put them, and those tagged 2 moved as one body. A threshold shift is the vacuum step of a blank, which is the same stack with a layer of HfO₂, less this stack's. The learned potential is poor for open 4f shells, so it melted Y in place of Gd, and only the DFT relaxation tells the two apart. There Gd is trivalent, with its 4f electrons held in the core, so their levels are left out of the gap. Our DFT code has no PAW file of Eu, Gd or Yb with 4f in the core, so VASP calculated these cells. The undoped ones are our DFT code's.", "check_against_measurements": "This method missed its check: for six elements, differences between mean shifts were 0.32 V off, where 0.25 was allowed and predicting no change gives 0.44. That supports a large change's direction, and not its size. The other quantities are unchecked. Measured with Gd alone, in other stacks: about −0.35 V from a cap of unknown dose, though +0.11 V without the gate's silicon overlayer (Caraveo-Frescas et al., Applied Physics Letters, 2012). No measured shift was compared for Zr.", "limits": "There is no silicon channel, gate metal or fixed charge, and the layer was put at the interface by hand. The potentials have no explicit long-range electrostatics. PET-MAD's energies favour large dipoles more than r²SCAN's do, so it probably exaggerates differences between layers. The slab's free faces can set its gap. The melt's height is fixed by an assumed volume for each oxide, which the added thickness mostly repeats.", "note": "This is one small glass. Its step scatters from glass to glass by 0.6 to 1.2 V, depending on the layer, so only the mean of many is a prediction. A state's shares are of its weight inside VASP's PAW spheres, and another division would give other shares.", "zero_of_the_shifts": "The blank only adds HfO₂ to HfO₂, which should shift nothing, yet its vacuum step lies 0.26 ± 0.05 V from that of the stack with no layer, for an unknown cause. So the zero of these shifts is unsure by about that much, and those from the blank were mostly more negative than the measured ones. This layer's mean shift is negative from the blank and positive from the stack with no layer, so the calculation doesn't show which way it moves a threshold.", "threshold_shift_of_all_cells_V": {"mean": -0.244, "standard_error": 0.07, "cells": 128, "mean_from_the_stack_with_no_layer": 0.021}, "r2SCAN": {"vacuum_step_hafnia_less_silica_eV": 0.588, "slab_gap_eV": 3.591, "highest_filled_state_shares": {"O": 0.94, "Si": 0.0, "Hf": 0.06, "Zr": 0.0, "Gd": 0.0}, "lowest_empty_state_shares": {"O": 0.34, "Si": 0.18, "Hf": 0.03, "Zr": 0.03, "Gd": 0.41}, "threshold_shift_V": -2.214, "largest_force_left_eV_per_angstrom": 0.374, "dopants": {"Gd": {"effective_coordination_number": 5.71, "oxygen_bond_angstrom": 2.322, "share_of_its_oxygens_on_Si": 0.4, "share_of_its_oxygens_on_Hf": 0.6}, "Zr": {"effective_coordination_number": 5.1, "oxygen_bond_angstrom": 2.081, "share_of_its_oxygens_on_Si": 0.27, "share_of_its_oxygens_on_Hf": 0.64}}, "Si_O_Si_bridges": 42, "oxygens_on_one_Si": 12, "O_O_bonds": 0}, "structure_from_the_learned_potentials": {"cell_angstrom": [10.5, 10.5, 29.0], "elements": "O Si O O O O O O O O O O O Si Si Si O O Si Si O O O O Si Si O Si Si O Si O Si O O O O Si O Si Si O O O Si O O O O O Si O O O O O O O Si O Si O Si O O Si Si Si Si O O O O Hf O O O Hf O O O Hf O O Hf O O Hf Hf O O Hf O O O O Hf O O O O Hf Hf O Hf O Hf Hf O Hf O O O Hf O O Hf O O Hf O O O Hf Hf O Hf O O O O Hf Hf O O Hf O O O O O Hf O O O Zr Zr O O O O Gd O O Gd Gd Gd Gd O O O O Gd O O", "tags": "100110001110111100110010000011100110110001111101011010011110000111001100121121222111221122211111122121222221211212221121221121112212211221112221111111111111111111111", "positions_angstrom": [[7.857, 0.383, 11.491], [8.002, 7.991, 6.02], [7.133, 3.147, 7.391], [7.935, 6.49, 9.488], [1.308, 5.424, 10.631], [8.863, 3.274, 5.483], [6.727, 7.056, 5.633], [1.797, 2.548, 8.47], [7.359, 8.222, 11.89], [4.069, 4.129, 12.351], [2.043, 7.875, 10.181], [3.029, 1.208, 6.556], [9.891, 9.594, 12.41], [5.214, 1.397, 13.549], [9.881, 2.922, 11.74], [6.458, 2.949, 15.703], [7.755, 9.486, 5.358], [6.931, 1.698, 5.134], [4.845, 5.345, 11.689], [2.684, 8.8, 11.401], [6.109, 5.636, 7.766], [7.339, 0.576, 7.494], [10.363, 3.174, 10.232], [2.779, 5.827, 8.371], [5.842, 5.8, 6.179], [6.678, 1.872, 8.261], [9.803, 2.257, 7.939], [6.895, 0.259, 5.936], [4.988, 9.107, 9.412], [10.083, 6.833, 12.083], [0.654, 5.624, 12.114], [10.271, 7.116, 8.151], [10.006, 3.238, 6.62], [1.834, 10.148, 11.641], [6.06, 5.194, 10.482], [5.298, 10.439, 5.938], [5.751, 6.086, 12.829], [7.153, 1.827, 11.338], [10.113, 4.796, 7.066], [2.876, 5.554, 6.772], [8.895, 7.682, 8.809], [7.007, 2.166, 9.779], [5.796, 2.051, 12.145], [6.429, 9.747, 9.785], [7.676, 9.4, 10.814], [8.234, 2.97, 11.858], [8.03, 8.326, 7.604], [3.798, 6.172, 10.798], [1.516, 6.285, 6.187], [2.946, 8.068, 12.817], [0.3, 0.156, 11.613], [4.183, 9.732, 8.103], [3.794, 2.027, 14.112], [0.881, 2.665, 5.971], [4.234, 6.1, 6.048], [8.946, 8.856, 9.91], [1.773, 5.537, 13.279], [4.141, 9.225, 10.78], [2.456, 6.317, 9.906], [3.01, 3.944, 6.578], [10.464, 6.344, 6.727], [6.355, 4.455, 5.364], [4.367, 0.51, 7.141], [10.169, 4.33, 12.47], [0.207, 0.66, 9.983], [6.302, 6.238, 9.211], [2.219, 2.569, 6.89], [7.271, 3.165, 5.778], [0.358, 2.066, 9.158], [5.376, 7.544, 9.177], [9.401, 7.14, 5.721], [5.075, 1.674, 8.044], [7.988, 2.601, 20.121], [9.324, 10.128, 23.438], [3.168, 5.459, 15.473], [4.159, 0.202, 16.579], [5.824, 8.665, 22.045], [9.372, 4.25, 19.864], [2.324, 0.888, 21.858], [2.324, 3.413, 22.046], [7.574, 0.922, 23.814], [9.447, 9.121, 19.886], [7.813, 3.812, 15.44], [4.018, 10.001, 18.952], [7.573, 7.546, 22.335], [4.072, 6.173, 23.806], [2.669, 4.529, 18.822], [3.065, 4.041, 14.109], [2.324, 10.13, 23.44], [4.075, 8.981, 23.866], [9.322, 0.882, 21.855], [5.564, 9.142, 19.892], [7.736, 5.328, 19.758], [4.059, 8.083, 15.374], [9.741, 0.396, 19.057], [8.29, 6.5, 16.989], [3.797, 8.609, 17.261], [4.074, 0.922, 23.81], [2.324, 8.663, 22.047], [5.878, 5.446, 17.445], [5.824, 6.139, 21.853], [2.204, 2.648, 19.162], [4.074, 2.298, 22.339], [9.324, 3.408, 22.05], [5.824, 4.882, 23.435], [7.571, 3.732, 23.865], [4.072, 7.549, 22.336], [7.063, 6.621, 18.524], [7.573, 8.98, 23.861], [10.309, 6.868, 17.172], [4.151, 7.722, 20.285], [0.575, 3.729, 23.865], [6.57, 0.355, 19.0], [5.825, 10.131, 23.438], [9.325, 8.66, 22.047], [0.571, 6.17, 23.815], [2.646, 1.349, 15.843], [0.366, 5.449, 15.966], [9.327, 6.132, 21.854], [3.995, 4.849, 17.2], [2.318, 6.137, 21.856], [4.074, 3.732, 23.864], [0.553, 2.92, 20.222], [0.156, 10.326, 17.078], [0.573, 7.543, 22.34], [3.552, 6.683, 17.859], [4.87, 1.23, 18.247], [1.602, 2.987, 15.055], [0.574, 8.979, 23.866], [7.573, 6.173, 23.806], [3.955, 2.086, 19.902], [2.323, 4.881, 23.438], [7.573, 2.295, 22.34], [0.05, 5.789, 18.873], [0.541, 8.052, 20.246], [0.574, 2.294, 22.339], [5.824, 3.415, 22.044], [1.387, 10.425, 15.478], [5.733, 8.197, 18.112], [3.634, 2.722, 17.292], [5.826, 0.889, 21.858], [9.324, 4.88, 23.438], [0.572, 0.92, 23.81], [9.312, 3.399, 18.023], [1.514, 1.31, 17.696], [8.218, 1.643, 18.417], [8.976, 8.121, 13.696], [7.571, 8.189, 20.083], [6.356, 1.722, 14.659], [5.031, 10.365, 13.301], [9.325, 1.152, 16.525], [5.278, 8.359, 13.469], [8.421, 6.094, 13.832], [5.219, 4.014, 15.389], [8.033, 5.684, 11.867], [2.216, 6.597, 19.589], [9.99, 3.472, 15.95], [1.99, 7.334, 14.781], [7.167, 8.153, 14.632], [1.656, 8.22, 17.199], [10.298, 8.026, 15.157], [6.454, 2.305, 17.221], [6.885, 5.935, 15.313], [0.07, 1.624, 12.378], [9.561, 8.701, 17.918]]}, "structure_after_r2SCAN": {"cell_angstrom": [10.5, 10.5, 29.0], "elements": "O Si O O O O O O O O O O O Si Si Si O O Si Si O O O O Si Si O Si Si O Si O Si O O O O Si O Si Si O O O Si O O O O O Si O O O O O O O Si O Si O Si O O Si Si Si Si O O O O Hf O O O Hf O O O Hf O O Hf O O Hf Hf O O Hf O O O O Hf O O O O Hf Hf O Hf O Hf Hf O Hf O O O Hf O O Hf O O Hf O O O Hf Hf O Hf O O O O Hf Hf O O Hf O O O O O Hf O O O Zr Zr O O O O Gd O O Gd Gd Gd Gd O O O O Gd O O", "tags": "100110001110111100110010000011100110110001111101011010011110000111001100121121222111221122211111122121222221211212221121221121112212211221112221111111111111111111111", "positions_angstrom": [[7.921, 0.477, 11.446], [8.002, 7.991, 6.02], [7.133, 3.147, 7.391], [7.976, 6.491, 9.479], [1.416, 5.491, 10.656], [8.863, 3.274, 5.483], [6.727, 7.056, 5.633], [1.797, 2.548, 8.47], [7.442, 8.326, 11.838], [4.152, 4.273, 12.321], [2.132, 7.956, 10.129], [3.029, 1.208, 6.556], [9.989, 9.728, 12.339], [5.364, 1.644, 13.52], [9.998, 3.043, 11.739], [6.67, 3.26, 15.587], [7.755, 9.486, 5.358], [6.931, 1.698, 5.134], [4.94, 5.463, 11.652], [2.764, 8.892, 11.35], [6.109, 5.636, 7.766], [7.339, 0.576, 7.494], [10.428, 3.279, 10.208], [2.779, 5.827, 8.371], [5.842, 5.8, 6.179], [6.678, 1.872, 8.261], [9.803, 2.257, 7.939], [6.895, 0.259, 5.936], [5.067, 9.153, 9.389], [10.207, 6.953, 12.05], [0.778, 5.751, 12.14], [10.271, 7.116, 8.151], [10.006, 3.238, 6.62], [1.942, 10.267, 11.531], [6.112, 5.216, 10.45], [5.298, 10.439, 5.938], [5.87, 6.232, 12.752], [7.252, 1.942, 11.306], [10.113, 4.796, 7.066], [2.876, 5.554, 6.772], [8.895, 7.682, 8.809], [7.08, 2.227, 9.741], [5.893, 2.248, 12.073], [6.491, 9.84, 9.736], [7.748, 9.497, 10.764], [8.355, 3.059, 11.83], [8.03, 8.326, 7.604], [3.902, 6.29, 10.742], [1.516, 6.285, 6.187], [3.029, 8.206, 12.775], [0.41, 0.278, 11.574], [4.183, 9.732, 8.103], [3.983, 2.302, 14.113], [0.881, 2.665, 5.971], [4.234, 6.1, 6.048], [8.99, 8.902, 9.855], [1.902, 5.699, 13.289], [4.251, 9.279, 10.772], [2.529, 6.384, 9.896], [3.01, 3.944, 6.578], [10.464, 6.344, 6.727], [6.355, 4.455, 5.364], [4.367, 0.51, 7.141], [10.287, 4.442, 12.489], [0.201, 0.736, 9.968], [6.345, 6.254, 9.198], [2.219, 2.569, 6.89], [7.271, 3.165, 5.778], [0.36, 2.131, 9.157], [5.485, 7.604, 9.141], [9.401, 7.14, 5.721], [5.075, 1.674, 8.044], [8.256, 3.063, 20.02], [9.627, 10.662, 23.298], [3.41, 5.77, 15.438], [4.423, 0.561, 16.491], [6.127, 9.199, 21.904], [9.658, 4.696, 19.768], [2.627, 1.422, 21.718], [2.628, 3.947, 21.906], [7.878, 1.456, 23.673], [9.704, 9.582, 19.789], [8.0, 4.144, 15.319], [4.309, 10.424, 18.853], [7.876, 8.08, 22.194], [4.375, 6.707, 23.665], [2.878, 4.912, 18.71], [3.279, 4.314, 14.13], [2.628, 10.664, 23.299], [4.378, 9.515, 23.725], [9.625, 1.416, 21.715], [5.882, 9.584, 19.771], [8.017, 5.745, 19.748], [4.281, 8.401, 15.324], [9.987, 0.847, 18.962], [8.473, 6.89, 17.002], [4.094, 8.979, 17.198], [4.377, 1.456, 23.669], [2.627, 9.197, 21.907], [6.131, 5.701, 17.486], [6.128, 6.673, 21.712], [2.485, 3.029, 19.094], [4.377, 2.832, 22.198], [9.627, 3.942, 21.909], [6.127, 5.416, 23.294], [7.874, 4.266, 23.724], [4.376, 8.083, 22.196], [7.242, 6.965, 18.534], [7.876, 9.514, 23.721], [10.474, 7.305, 17.137], [4.458, 8.196, 20.146], [0.878, 4.263, 23.724], [6.851, 0.772, 18.908], [6.128, 10.665, 23.298], [9.629, 9.194, 21.906], [0.874, 6.704, 23.674], [2.872, 1.66, 15.838], [0.644, 5.927, 15.917], [9.63, 6.666, 21.713], [4.237, 5.186, 17.172], [2.621, 6.671, 21.715], [4.378, 4.266, 23.724], [0.826, 3.375, 20.097], [0.35, 10.777, 17.023], [0.877, 8.077, 22.199], [3.908, 7.044, 17.768], [5.137, 1.63, 18.164], [1.824, 3.302, 15.06], [0.878, 9.513, 23.726], [7.876, 6.707, 23.665], [4.28, 2.557, 19.794], [2.627, 5.415, 23.297], [7.876, 2.829, 22.199], [0.28, 6.226, 18.814], [0.818, 8.562, 20.105], [0.878, 2.828, 22.198], [6.127, 3.949, 21.904], [1.62, 10.741, 15.465], [6.018, 8.602, 17.995], [3.859, 3.065, 17.234], [6.13, 1.423, 21.717], [9.627, 5.414, 23.298], [0.875, 1.454, 23.67], [9.54, 3.865, 17.918], [1.762, 1.674, 17.66], [8.463, 2.098, 18.33], [9.116, 8.332, 13.668], [7.852, 8.609, 19.968], [6.57, 2.023, 14.548], [5.153, 10.616, 13.267], [9.57, 1.611, 16.447], [5.396, 8.585, 13.38], [8.588, 6.325, 13.858], [5.414, 4.316, 15.328], [8.119, 5.813, 11.913], [2.465, 7.05, 19.442], [10.208, 3.926, 15.835], [2.152, 7.602, 14.839], [7.313, 8.426, 14.561], [1.925, 8.486, 17.184], [10.432, 8.356, 15.114], [6.694, 2.65, 17.108], [7.014, 6.276, 15.357], [0.224, 1.747, 12.339], [9.812, 9.155, 17.816]]}, "run_times": ["melt and quench of 2 cells with the learned potential PET-MAD, 64 runs (165 atoms): 2,067 to 12,737 s each on 4 vCPUs (AMD EPYC, Intel Xeon).", "r²SCAN relaxation in VASP, 128 runs (165 atoms): 1,001 to 4,158 s each on 16 vCPUs (AMD EPYC, Intel Xeon).", "HSE06 single point in VASP, 4 runs (165 atoms): 1,374 to 1,859 s each on 16 vCPUs (AMD EPYC, Intel Xeon)."]}